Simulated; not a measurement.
{"formula": "Bi2S3", "space_group": "Pnma", "property": "how the gap and the moments change with volume and pressure", "method": {"name": "a calculation under pressure, starting from the crystal as relaxed in optB86b-vdW", "program": "VASP 6.6.1", "run_in": "optB86b-vdW", "as_run": ["VASP calculated the response to pressure, in optB86b-vdW."], "in_general": "The crystal is held at 2% less and more volume, or 1% if its gap is narrow, with its shape and atoms relaxed, in the ground state's own method and magnetic order. The gap is that method's own, and not a hybrid's. No slope counts where the two sides differ widely, as when another band edge or spin state takes over. Our DFT code or VASP gives each cell's forces, stress, moments and levels. Our DFT code relaxes the atoms, and our own scripts do so for VASP, whose stress they correct for its cutoff. They also choose the cells and take differences."}, "notes": ["These calculations were built for searches that have targets. A number that is said to meet or count for no target, or not to be judged, is one that we don't rely on."], "caution": "Some of these results are doubtful; see the notes after them.", "values": {"gap's_slope_with_the_logarithm_of_the_volume_in_eV": 3.1, "gap's_slope_with_pressure_in_meV_per_GPa": -86.0, "least_direct_gap's_slope_with_the_logarithm_of_the_volume_in_eV": null, "growth_of_the_moments_for_1%_more_volume_in_%": null, "bulk_modulus_under_hydrostatic_pressure_in_GPa": 36}, "structure": {"cell": {"a": 11.274, "b": 3.998, "c": 11.052}, "sites": [["Bi", "4c", 0.0078, 0.25, 0.1743], ["Bi", "4c", 0.336, 0.25, 0.9672], ["S", "4c", 0.0503, 0.25, 0.6296], ["S", "4c", 0.2169, 0.25, 0.3047], ["S", "4c", 0.3776, 0.25, 0.5571]], "relaxed_in": "optB86b-vdW", "starting_structure": "a measured one from the Crystallography Open Database"}, "notes_on_the_results": {"notes": ["VASP calculated the response to pressure, in optB86b-vdW.", "Under pressure: with 2% less and more volume (steps of 0.02 in ln V), and the shape and atoms relaxed, the pressure changes by +0.79 and −0.65 GPa, which is a bulk modulus of 36.1 GPa. Each 1% of volume changes a by 0.55%, b by 0.16% and c by 0.29%.", "The optB86b-vdW gap changes by −61 meV when squeezed and by +63 meV when stretched, so dE/d ln V is 3.10 eV and dE/dP is −86.0 meV per GPa.", "The least direct gap changes by −46 meV when squeezed and by +33 meV when stretched. Those make no single slope. The squeezed side alone gives a dE/d ln V of 2.30 eV and the stretched side 1.65, and neither counts for a target."]}, "run_times": {"this_calculation": ["The learned potential PET-OMat, finite-difference Hessian to precondition DFT's relaxation, 8 runs (20 atoms): 9 to 12 s each on 4 vCPUs (AMD EPYC), summing to 85 s.", "VASP, optB86b-vdW relaxation in a fixed cell, 8 runs (20 atoms, 90 k-points): from 4.8 min (2 steps) to 11 min (5 steps) on 32 vCPUs, summing to 55 min.", "VASP, optB86b-vdW single point with band energies, 3 runs (20 atoms, 20 k-points, bands at 26 k-points): 2.6 to 3.4 min each on 32 vCPUs, summing to 9.0 min.", "Together these used 34 vCPU-hours."]}}